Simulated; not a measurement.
{"formula": "Zn3O(SO4)2", "space_group": "Cmcm", "property": "barrier to an ion's migration", "of": {"ion": "Zn", "charge": 2, "mechanism": "vacancy", "path": "the easiest"}, "method": {"name": "a search for hops in the learned potential PET-MAD, which gave no path to be calculated in r²SCAN", "program": "UPET 0.3.1 and ASE 3.30", "known_error": "For doubly charged ions in crystals without moments we have compared only four barriers with measurements, which plain r²SCAN missed by 0.1 to 0.3 eV, three of them too low."}, "notes": ["Within one search, any second potential only recalculates the energies, with no atom moved, and its figures aren't given here.", "The remaining notes are on the crystal's structure and ground state.", "The gap in r²SCAN is typically 20 to 30% too narrow, by our tests."], "values": {"barrier_eV": null}, "structure": {"cell": {"a": 14.119, "b": 7.375, "c": 6.653}, "sites": [["Zn", "4a", 0, 0, 0], ["Zn", "8g", 0.121, 0.2591, 0.25], ["S", "8g", 0.1463, 0.6956, 0.25], ["O", "4c", 0, 0.1257, 0.25], ["O", "8g", 0.0996, 0.5176, 0.25], ["O", "8g", 0.2492, 0.6677, 0.25], ["O", "16h", 0.1158, 0.2001, 0.5702]], "relaxed_in": "r²SCAN", "starting_structure": "a calculated one from the Materials Cloud three-dimensional crystals database, as copied in the data set Massive Atomic Diversity"}, "ground_state": {"method": "r²SCAN", "program": "dft", "energy_above_hull_meV_per_atom": 7, "magnetic_order": "none"}, "notes_on_the_results": {"notes": ["No barrier is given, since the perfect crystal is unstable in the learned potential PET-MAD: relaxed from small random shifts, its atoms end up to 0.8 Å from their sites, and its energy falls by 1 meV per atom, which is too far for the search to follow hops between those sites. That rests on structures that the potential relaxed and DFT didn't."]}, "run_times": {"this_property": ["The learned potential PET-MAD, relaxations and nudged elastic bands for a vacancy's hops, unfinished (111 atoms): 1.7 min on 16 vCPUs (AMD EPYC)."]}}